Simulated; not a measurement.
{"formula": "SrInAlS4", "space_group": "Cmcm", "property": "orbital make-up of the electronic states", "method": {"name": "r²SCAN+rVV10, with Löwdin's projections of the states", "program": "our DFT code", "known_error": "In our tests on 61 crystals, our DFT code and VASP agreed within 0.05 eV on a centre and 1 point on a share nine times in ten, but another choice of orbitals often changes a share by 10 to 60% of itself, and typically moves a centre by 0.1 eV, or by 0.3 for an early metal's d and 0.7 for a metal's p."}, "notes": ["Our DFT code projects the states on free atoms' orbitals, made orthogonal by Löwdin's method, and our own script averages over energy, so counts and shares are approximate.", "A shell's centre is the mean energy of the middle 80% of its filled states, over all its element's atoms, and its marks are the means around their 10% and 90% points. Its count includes its share of the bonds, so a formally empty shell has one too.", "Energies are from the valence-band top, and states are counted down to −17 eV. A shell may have gaps between its marks, so its centre is a mean and needn't be a level. Weight in a distant band can pull a mark far out, and the centre too.", "The shares of the highest filled and the lowest empty state are means over any states that are degenerate with them. Those within 0.3 eV can differ, since a flatter band nearby can outweigh that state.", "The rest of the states lies in shells that aren't named, such as most elements' outer s, or in no orbital, as between the atoms. Most metals' empty p shells aren't projected on, so their neighbours' counts and shares take in part of that weight.", "The empty d shell of Sr is projected on for the shares, and not for the counts.", "The d shell of Sr is wide enough to take in part of the neighbours' states, so its weight in the filled states can be too high.", "These states are calculated without spin–orbit coupling, which would split In 5p.", "The remaining notes are on the crystal's structure and ground state.", "The gap in r²SCAN+rVV10 is typically 20 to 30% too narrow, by our tests."], "structure": {"cell": {"a": 7.829, "b": 11.825, "c": 7.798}, "sites": [["Sr", "4a", 0, 0, 0], ["In", "4c", 0, 0.3578, 0.25], ["Al", "4c", 0, 0.6383, 0.25], ["S", "8f", 0, 0.2486, 0.518], ["S", "8g", 0.2196, 0.5122, 0.25]], "relaxed_in": "r²SCAN+rVV10", "starting_structure": "a calculated one from the Alexandria database"}, "values": {"filled_shells": {"In 5s": {"electrons_per_atom": 0.9, "centre_eV": -6.17, "lower_mark_eV": -12.6, "upper_mark_eV": -4.0}, "In 5p": {"electrons_per_atom": 1.5, "centre_eV": null, "lower_mark_eV": null, "upper_mark_eV": -1.9}, "Al 3p": {"electrons_per_atom": 1.6, "centre_eV": null, "lower_mark_eV": null, "upper_mark_eV": -2.2}, "S 3p": {"electrons_per_atom": 4.9, "centre_eV": -2.11, "lower_mark_eV": -4.5, "upper_mark_eV": -0.7}}, "shares_within_0.3_eV_of_the_valence_band_top_percent": {"S 3p": 96, "Sr 4d": 1, "Al 3p": 1, "the rest": 1}, "shares_within_0.3_eV_of_the_conduction_band_bottom_percent": {"In 5s": 32, "S 3p": 16, "Sr 4d": 9, "Al 3p": 5, "In 5p": 4, "the rest": 33}, "shares_of_the_highest_filled_state_percent": {"S 3p": 99, "the rest": 1}, "shares_of_the_lowest_empty_state_percent": {"In 5s": 32, "S 3p": 12, "Sr 4d": 9, "Al 3p": 5, "In 5p": 4, "the rest": 39}}, "ground_state": {"method": "r²SCAN+rVV10", "program": "our DFT code", "energy_above_hull_meV_per_atom": 97, "magnetic_order": "none"}, "notes_on_the_results": {"notes": ["Part of In 5p lies far down, among the s bands, which pull its lower mark down to −12.3 eV, and can pull its centre too, which comes out at −5.42 eV, so neither is given as a value.", "Part of Al 3p lies far down, among the s bands, which pull its lower mark down to −12.2 eV, and can pull its centre too, which comes out at −6.33 eV, so neither is given as a value."]}, "run_times": {"this_property": ["Our DFT code, r²SCAN+rVV10 single point with density of states, 2 runs (14 atoms, 4×4×4 k-mesh, 567-point k-mesh for the density of states): 23 to 24 s each on 16 vCPUs (AMD EPYC).", "Of these, the runs added for the analysis of the shells (methods run: r²SCAN+rVV10) used 6.1 vCPU-minutes.", "Of these, the runs added for the analysis of the band edges (methods run: r²SCAN+rVV10) used 6.4 vCPU-minutes.", "A calculation may also rest on runs that weren't added for it."]}}